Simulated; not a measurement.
{"fragment": "SiH2Cl", "formula": "SiH2Cl", "covered_by": "CH3*, 14 in the cell, or 10.3 a nm²", "face": "C54-TiSi₂(111)", "about": "Part of a network of reactions for the thermal atomic layer deposition of TiSi2 on itself. The slab was cut from the crystal at rev-vdW-DF2's lattice (a = 4.805, b = 8.267, c = 8.541 Å), and is 6.9 Å thick, with its lowest 42% of atoms held and Si outermost. In rev-vdW-DF2 it had the lowest surface energy of 26 endings of 9 low-index faces that aren't polar, each in its smallest cell, at chemical potentials midway between those of the film's equilibria with its two neighbouring solids. In rev-vdW-DF2's tests of this slab with Cl, CO and an adatom, a finer k-mesh than the energies' moved an energy of adsorption by up to 0.01 eV (1.1%), a wider cell (where the site was the same) by 0.006 eV (0.5%), and more held layers by 0.04 eV (3.5%), where the percentages are of those energies' mean size. The film is taken to be this form of the crystal, though it may grow in another, or be amorphous.", "method": "Plane-wave PAW DFT in our DFT code. rev-vdW-DF2 made the structures and vibrations, from starts that learned potentials proposed, and r²SCAN+rVV10, optB88-vdW and RPBE are single points on those structures. optB88-vdW is close kin to rev-vdW-DF2, so their agreement shows little. RPBE has no dispersion, so it binds large fragments too weakly, to the slab and to each other. A star marks what is adsorbed. Energies are electronic, with no zero-point energy unless they say so. PET-MAD ran with D3 dispersion. The slab is Ti24Si48, with its lowest 30 atoms held, in a cell of 1.36 nm² by 25 Å, with a dipole correction. Its k-mesh is 2×2 shifted for structures and 3×3 for energies, which are extrapolated from a Gaussian smearing of 0.2 eV. Each energy had a search for lower electronic states. rev-vdW-DF2's also tested for a magnet, and the other methods have spin only where it found one. In a bond or a structure the slab's atoms are marked (s) and the layer's (l), and z is from the slab's highest atom under the layer alone. Atoms count as bonded within 1.22 times the sum of their covalent radii plus 0.1 Å, and hollows of different stacking aren't told apart. Wavenumbers are with the slab held still, so by the reduced mass the stretch of a bond to one of its atoms is too low, by up to about half where that atom is much the lighter. The layer is held still too, so the stretch of a heavy atom's bond to one of its light atoms can be several times too low. The layer's copies are spectators, and whatever the equation names is added to them. Every structure has that same count, which stay whole on the slab but are arranged anew, and its energy is taken against the layer alone, as its own search arranged it, which needn't be the lowest way. What is added can squeeze the spectators into the rest of a small cell, which can cost more than on a wide face at this coverage. Only a metal atom that is added, bare or in a complex, may bond to spectators, and not if one of its ligands is their like. Any other bond to one counts as another species, and so as another step. Whether such a layer would form, or last at a process's temperature, isn't tested here.", "the_layer_alone_in_rev-vdW-DF2": {"copies_by_their_bonds": {"C to 1 Si": 9, "C to 1 Si and 1 Ti; H to 1 Ti": 3, "C to 1 Si and 1 Ti": 1, "C to 1 Si and 2 Ti; H to 1 Ti (×2)": 1}, "it_rebuilds_the_face": "It moves atoms of the slab by up to about 1.6 Å."}, "known_errors": ["Against 9 binding energies of H, O and small molecules on Ru, Rh and Ir, derived from measurements, the mean absolute error was 0.33 eV (29% of the mean size) in rev-vdW-DF2, 0.49 (43%) in r²SCAN+rVV10, 0.33 (29%) in optB88-vdW and 0.29 (25%) in RPBE. In rev-vdW-DF2, all of them were too strong. RPBE's error is mostly that of NH₃ and two alkanes, which it binds too weakly or not at all. In rev-vdW-DF2, 7 differences between them of over 0.2 eV (0.61 on average) were 25% off, and 100% had the right sign. So rev-vdW-DF2 missed our pass mark (0.2 eV and 25%, with differences under 50% off and 85% right in sign). Trends between faces are barely tested. No measured case had a halogen, a precursor or a large ligand, or was on Mo or a compound.", "That check is of clean faces. Among spectators only two values were checked, water's binding among O on Ru and CO's barrier to burning among O on Rh (with 0.44 of a layer, against the measured 0.5), and the mean absolute error was 0.18 eV (20% of the mean size) in rev-vdW-DF2, 0.33 (37%) in r²SCAN+rVV10, 0.18 (21%) in optB88-vdW and 0.27 (30%) in RPBE. These are too few for a pass.", "A lower arrangement may exist. A fragment that is no step's reactant has seldom had such a start.", "Of 161 random states and tops on covered faces, a search twice as long from another seed found one lower by over 0.1 eV for 29 (18%), by 1.12 eV at most, and only a higher one for 25. It found one for 1 of the 2 that had none.", "In 14 random cases with no spin in the narrower cells, VASP's r²SCAN+rVV10 gave the saddles' heights over their two ends within 0.008 eV of this program's on average (1.0% of their mean size), and 0.04 eV at worst."], "search": "The learned potential PET-MAD relaxed 124 starts, and then 64 changes to the lowest. Some were set aside, as two spectators came within bonding distance (53 starts); one of the slab's atoms left its site (9 starts); it broke up (4 starts); a spectator broke up (2 starts); a spectator rose out of contact with the slab (2 starts). Another learned potential relaxed the lowest again. DFT relaxed 2 of the proposed structures.", "reaction": "SiH4(g) + HCl(g) → SiH2Cl* + 1.5 H2(g)", "its_energy_eV": {"covered": {"r²SCAN+rVV10": -0.4, "optB88-vdW": -0.27, "RPBE": 0.66, "signs": "differ, but only by RPBE's"}, "clean": {"rev-vdW-DF2": -1.35, "r²SCAN+rVV10": -1.34, "optB88-vdW": -1.35, "RPBE": -0.68}}, "rise_from_the_clean_face_eV": {"rev-vdW-DF2": 1.06, "r²SCAN+rVV10": 0.94, "optB88-vdW": 1.08, "RPBE": 1.35, "range": "0.41 eV, 37% of their mean size (0.14 eV without RPBE)", "signs": "agree"}, "in_rev-vdW-DF2": {"bonded": "Si to 1 Si and 1 Ti; H to 1 Ti", "bonded_on_the_clean_face": "Si to 2 Si and 1 Ti", "bonds_to_the_slab_Å": {"Si1–Si(s)": [2.35], "Si1–Ti(s)": [2.69], "H3–Ti(s)": [1.9]}, "own_bonds_Å": {"Si1–H2": 1.48, "Si1–H3": 1.57, "Si1–Cl4": 2.12}, "bader_charge_e": -0.45, "bader_charges_e": {"Si1": 1.58, "H2": -0.64, "H3": -0.66, "Cl4": -0.74}, "work_function_eV": {"the_layer_alone": 3.66, "with_it": 3.99}, "wavenumbers_cm-1": "78 135 150 213 286 453 466 722 910 1283 1670 2187", "to_the_nearest_spectators_Å": ["H3–H(l) 2.04", "Cl4–H(l) 2.51", "Si1–H(l) 2.52"], "structure_Å": "Si1 0.00 0.00 0.88; H2 0.91 1.01 1.46; H3 -1.27 0.87 0.56; Cl4 -0.36 -0.99 2.72; Ti(s) -1.51 0.51 -1.29; Si(s) 0.66 -0.85 -1.21; H(l) -2.20 1.54 2.25; H(l) -2.84 -0.97 2.32; H(l) 1.38 1.78 -0.26"}, "notes_on_the_results": {"doubts": ["SiH2Cl*, with the layer, moves an atom of the slab by about 1.92 Å, so it doesn't simply lie on the face as that was cut."]}, "run_times": ["a search for a fragment's layers with the learned potential PET-MAD (168 atoms): 6,295 s on 16 vCPUs (AMD EPYC).", "anneals by molecular dynamics, and relaxations with a learned potential, and not DFT (128 atoms): 128 s on one shared H100.", "relaxations with a learned potential, and not DFT, 2 runs (128 to 132 atoms): 2 s each on one shared H100.", "rev-vdW-DF2 relaxation of a slab in our DFT code, 7 runs (128 to 132 atoms): 101 to 560 s each on 16 vCPUs (AMD EPYC, Intel Xeon).", "rev-vdW-DF2 single point on a slab in our DFT code, with a search for lower electronic states, 4 runs (128 to 132 atoms): 44 to 651 s each on 16 vCPUs (AMD EPYC, Intel Xeon).", "a search for a fragment's poses with the learned potential PET-MAD (76 atoms): 168 s on 16 vCPUs (AMD EPYC).", "a search for a fragment's poses among spectators with the learned potential PET-MAD (132 atoms): 1,545 s on 16 vCPUs (Intel Xeon).", "r²SCAN+rVV10 single point on a slab in our DFT code, with a search for lower electronic states, 2 runs (128 to 132 atoms): 155 to 187 s each on 16 vCPUs (AMD EPYC, Intel Xeon).", "optB88-vdW single point on a slab in our DFT code, with a search for lower electronic states, 2 runs (128 to 132 atoms): 74 to 80 s each on 16 vCPUs (Intel Xeon).", "RPBE single point on a slab in our DFT code, with a search for lower electronic states, 2 runs (128 to 132 atoms): 46 s each on 16 vCPUs (Intel Xeon).", "rev-vdW-DF2 force constants of an adsorbate by finite differences in our DFT code (132 atoms): 292 s on 16 vCPUs (AMD EPYC)."]}